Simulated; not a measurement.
{"material": "amorphous SiO₂/largely crystalline HfO₂ with an oxide layer of 75% Eu and 25% La", "family": "dipole layers between amorphous silica and largely crystalline hafnia", "design": {"dopant": "Eu", "codopant": "La", "share": 25}, "added_cations_1e14_per_cm2": {"Eu": 5.44, "La": 1.81}, "method": "Learned potentials made this structure. NEP89 quenched the two films, and PET-MAD relaxed them, and then, with every mass set to 25 u, melted the middle of the stack at 5000 K, held it at 3200 K for 4.5 ps, cooled it to 1400 K in 9 ps and then to 100 K, and relaxed it. r²SCAN in VASP at 420 eV (PAW, Γ point, dipole correction) then relaxed it for up to 12 steps, towards 0.12 eV/Å. Atoms tagged 0 stayed where the potentials put them, and those tagged 2 moved as one body. A threshold shift is the vacuum step of a blank, which is the same stack with a layer of HfO₂, less this stack's. The learned potential is poor for open 4f shells, so it melted Y in place of Eu, and only the DFT relaxation tells the two apart. There Eu is trivalent, with its 4f electrons held in the core, so their levels are left out of the gap. Our DFT code has no PAW file of Eu, Gd or Yb with 4f in the core, so VASP calculated these cells. The undoped ones are our DFT code's.", "check_against_measurements": "This method missed its check: for six elements, differences between mean shifts were 0.32 V off, where 0.25 was allowed and predicting no change gives 0.44. That supports a large change's direction, and not its size. The other quantities are unchecked. No measured shift was compared for Eu.", "limits": "There is no silicon channel, gate metal or fixed charge, and the layer was put at the interface by hand. The potentials have no explicit long-range electrostatics. PET-MAD's energies favour large dipoles more than r²SCAN's do, so it probably exaggerates differences between layers. The slab's free faces can set its gap. The melt's height is fixed by an assumed volume for each oxide, which the added thickness mostly repeats.", "note": "This is one small glass. Its step scatters from glass to glass by 0.6 to 1.2 V, depending on the layer, so only the mean of many is a prediction. A state's shares are of its weight inside VASP's PAW spheres, and another division would give other shares.", "zero_of_the_shifts": "The blank only adds HfO₂ to HfO₂, which should shift nothing, yet its vacuum step lies 0.26 ± 0.05 V from that of the stack with no layer, for an unknown cause. So the zero of these shifts is unsure by about that much, and those from the blank were mostly more negative than the measured ones.", "threshold_shift_of_all_cells_V": {"mean": -0.453, "standard_error": 0.068, "cells": 128, "mean_from_the_stack_with_no_layer": -0.188}, "r2SCAN": {"vacuum_step_hafnia_less_silica_eV": -0.526, "slab_gap_eV": 3.56, "highest_filled_state_shares": {"Si": 0.0, "O": 0.91, "Hf": 0.09, "Eu": 0.01, "La": 0.0}, "lowest_empty_state_shares": {"Si": 0.0, "O": 0.16, "Hf": 0.52, "Eu": 0.32, "La": 0.0}, "threshold_shift_V": -1.616, "largest_force_left_eV_per_angstrom": 0.104, "dopants": {"Eu": {"effective_coordination_number": 5.97, "oxygen_bond_angstrom": 2.344, "share_of_its_oxygens_on_Si": 0.52, "share_of_its_oxygens_on_Hf": 0.58}, "La": {"effective_coordination_number": 4.82, "oxygen_bond_angstrom": 2.399, "share_of_its_oxygens_on_Si": 0.6, "share_of_its_oxygens_on_Hf": 0.4}}, "Si_O_Si_bridges": 38, "oxygens_on_one_Si": 20, "O_O_bonds": 0}, "structure_from_the_learned_potentials": {"cell_angstrom": [10.5, 10.5, 29.0], "elements": "Si Si O O O Si O Si Si O O Si O O Si O O O O O O Si O O Si Si Si Si O O O Si O O O O Si O Si O O O O O Si O O O Si O O Si O Si O O Si O O O Si O Si O O O O O Si O Si O Hf O Hf O O O O O O O O O Hf Hf Hf Hf O O O O O O O Hf Hf Hf O O O O O Hf Hf O O O O Hf O Hf O O O Hf O Hf Hf O Hf O O Hf O O O O Hf Hf Hf O Hf O O O O O Hf O Hf O O O O Eu O O Eu O O La Eu Eu Eu O O La O O O O O Eu", "tags": "11010011101110000100101101000010011000100000001101111100010111110011101111111111112121212122211211222122222122221212212212121221212111212111122211111111111111111111", "positions_angstrom": [[6.754, 8.796, 16.957], [5.706, 7.512, 9.379], [6.332, 1.3, 5.065], [8.047, 6.901, 12.95], [5.314, 8.679, 8.273], [4.929, 1.329, 5.919], [5.935, 5.582, 13.444], [8.574, 4.043, 10.385], [2.856, 8.555, 15.556], [9.841, 3.925, 6.792], [7.573, 4.842, 11.374], [8.155, 1.364, 11.841], [1.614, 3.32, 11.215], [1.359, 10.039, 5.312], [8.41, 9.022, 7.259], [3.289, 8.158, 5.492], [5.456, 6.79, 6.288], [10.034, 4.774, 10.388], [3.045, 9.826, 7.505], [9.927, 9.384, 6.83], [4.43, 6.578, 9.88], [8.284, 3.799, 7.254], [2.276, 9.638, 11.806], [2.56, 10.07, 14.98], [10.483, 0.13, 5.957], [9.441, 7.763, 12.61], [7.74, 1.018, 5.84], [6.879, 6.454, 6.983], [4.402, 2.863, 5.999], [0.426, 1.409, 6.827], [8.747, 2.531, 10.904], [3.821, 6.833, 6.271], [3.861, 0.31, 5.229], [8.395, 4.494, 13.939], [5.375, 1.877, 14.737], [8.003, 7.577, 6.654], [0.567, 2.962, 7.218], [3.082, 6.84, 7.75], [0.93, 4.081, 9.964], [7.867, 2.301, 6.826], [8.279, 9.181, 8.851], [9.19, 0.723, 5.086], [6.716, 6.516, 8.602], [3.444, 5.372, 5.645], [4.472, 10.071, 8.278], [1.948, 3.514, 6.644], [6.588, 10.065, 13.798], [4.19, 10.226, 9.921], [2.856, 9.693, 5.874], [0.278, 6.912, 12.503], [7.626, 0.148, 10.89], [3.372, 5.771, 8.909], [4.235, 7.776, 15.103], [5.771, 0.935, 13.439], [8.104, 3.951, 8.846], [0.556, 2.949, 8.837], [3.469, 4.04, 6.594], [9.132, 8.547, 11.233], [7.447, 10.14, 6.621], [1.695, 7.622, 14.855], [7.454, 5.316, 12.945], [4.386, 8.384, 12.146], [1.908, 3.822, 12.75], [9.533, 8.725, 13.913], [3.98, 4.497, 8.099], [5.157, 0.792, 7.453], [1.999, 5.29, 9.619], [9.321, 0.938, 12.869], [3.879, 9.819, 11.514], [7.414, 4.981, 6.558], [7.909, 9.154, 10.398], [6.564, 8.211, 10.583], [7.537, 7.075, 19.704], [6.883, 7.573, 15.84], [7.311, 1.68, 19.691], [3.881, 3.699, 18.85], [0.247, 1.465, 15.223], [5.879, 0.482, 20.239], [7.073, 10.285, 16.511], [5.73, 1.761, 18.132], [3.376, 5.289, 16.206], [9.44, 2.907, 20.225], [2.332, 9.634, 23.926], [5.727, 7.794, 20.282], [2.33, 2.95, 22.401], [2.471, 4.138, 17.625], [5.83, 8.199, 22.406], [9.706, 9.383, 18.473], [4.08, 6.796, 21.92], [8.961, 0.49, 19.441], [9.332, 9.63, 23.931], [7.58, 9.318, 22.114], [2.33, 1.574, 23.873], [9.4, 8.132, 20.249], [5.892, 3.172, 20.366], [4.082, 0.285, 23.498], [5.126, 6.258, 16.896], [9.699, 3.337, 14.954], [2.331, 6.824, 23.876], [0.58, 9.317, 22.11], [0.583, 6.797, 21.919], [3.496, 0.091, 18.81], [0.58, 4.068, 22.108], [5.83, 2.951, 22.401], [7.582, 0.283, 23.499], [2.328, 4.382, 23.927], [7.579, 6.798, 21.92], [1.094, 5.055, 18.904], [4.079, 1.546, 21.917], [7.581, 5.534, 23.499], [0.583, 1.546, 21.915], [9.331, 2.95, 22.4], [9.102, 5.683, 19.493], [5.832, 4.379, 23.93], [5.308, 8.391, 17.575], [4.08, 5.534, 23.501], [7.582, 1.546, 21.916], [6.525, 2.506, 16.525], [0.581, 5.533, 23.498], [9.331, 6.821, 23.873], [0.503, 1.568, 19.815], [4.081, 4.068, 22.113], [2.229, 7.95, 20.179], [9.331, 8.2, 22.405], [2.66, 8.713, 17.151], [4.084, 9.32, 22.109], [9.331, 1.57, 23.869], [9.994, 4.645, 16.45], [2.332, 8.2, 22.403], [4.314, 1.673, 19.7], [0.582, 0.285, 23.497], [6.403, 5.849, 18.538], [3.722, 8.616, 18.894], [0.884, 10.465, 18.697], [5.83, 9.628, 23.935], [7.975, 2.988, 17.986], [9.331, 4.38, 23.928], [2.306, 2.325, 20.32], [9.617, 4.05, 18.442], [5.794, 4.341, 16.211], [0.542, 6.75, 19.762], [5.832, 1.568, 23.868], [7.581, 4.068, 22.111], [5.828, 6.819, 23.876], [4.503, 0.507, 12.469], [4.14, 3.855, 14.672], [0.178, 7.577, 18.014], [8.143, 2.152, 15.389], [4.781, 5.304, 20.043], [7.826, 8.389, 18.166], [6.8, 1.888, 12.58], [10.107, 7.219, 15.783], [8.689, 0.068, 14.947], [2.356, 7.31, 12.757], [5.965, 7.894, 13.685], [2.868, 2.644, 16.362], [0.691, 2.645, 18.072], [1.308, 0.788, 13.202], [2.794, 5.154, 12.982], [9.84, 9.485, 16.488], [0.5, 3.77, 13.515], [2.798, 2.614, 13.373], [3.824, 6.447, 18.454], [1.796, 0.765, 16.769]]}, "structure_after_r2SCAN": {"cell_angstrom": [10.5, 10.5, 29.0], "elements": "Si Si O O O Si O Si Si O O Si O O Si O O O O O O Si O O Si Si Si Si O O O Si O O O O Si O Si O O O O O Si O O O Si O O Si O Si O O Si O O O Si O Si O O O O O Si O Si O Hf O Hf O O O O O O O O O Hf Hf Hf Hf O O O O O O O Hf Hf Hf O O O O O Hf Hf O O O O Hf O Hf O O O Hf O Hf Hf O Hf O O Hf O O O O Hf Hf Hf O Hf O O O O O Hf O Hf O O O O Eu O O Eu O O La Eu Eu Eu O O La O O O O O Eu", "tags": "11010011101110000100101101000010011000100000001101111100010111110011101111111111112121212122211211222122222122221212212212121221212111212111122211111111111111111111", "positions_angstrom": [[6.738, 8.834, 16.95], [5.703, 7.511, 9.381], [6.332, 1.3, 5.065], [7.965, 6.846, 12.838], [5.314, 8.679, 8.273], [4.929, 1.329, 5.919], [5.884, 5.499, 13.409], [8.569, 4.038, 10.376], [2.817, 8.585, 15.508], [9.841, 3.925, 6.792], [7.506, 4.776, 11.336], [8.178, 1.367, 11.795], [1.558, 3.344, 11.22], [1.359, 10.039, 5.312], [8.41, 9.022, 7.259], [3.289, 8.158, 5.492], [5.456, 6.79, 6.288], [10.009, 4.811, 10.36], [3.045, 9.826, 7.505], [9.927, 9.384, 6.83], [4.428, 6.576, 9.877], [8.284, 3.799, 7.254], [2.266, 9.793, 11.73], [2.511, 10.071, 14.867], [10.483, 0.13, 5.957], [9.357, 7.729, 12.614], [7.74, 1.018, 5.84], [6.879, 6.454, 6.983], [4.402, 2.863, 5.999], [0.426, 1.409, 6.827], [8.805, 2.529, 10.872], [3.821, 6.833, 6.271], [3.861, 0.31, 5.229], [8.387, 4.484, 13.879], [5.409, 1.973, 14.697], [8.003, 7.577, 6.654], [0.567, 2.962, 7.218], [3.082, 6.84, 7.75], [0.902, 4.1, 9.955], [7.867, 2.301, 6.826], [8.279, 9.181, 8.851], [9.19, 0.723, 5.086], [6.716, 6.516, 8.602], [3.444, 5.372, 5.645], [4.472, 10.071, 8.278], [1.948, 3.514, 6.644], [6.558, 10.135, 13.767], [4.207, 10.302, 9.89], [2.856, 9.693, 5.874], [0.216, 6.928, 12.456], [7.59, 0.183, 10.836], [3.367, 5.769, 8.914], [4.195, 7.822, 15.046], [5.78, 1.022, 13.408], [8.104, 3.951, 8.846], [0.556, 2.949, 8.837], [3.469, 4.04, 6.594], [9.084, 8.595, 11.276], [7.447, 10.14, 6.621], [1.644, 7.626, 14.86], [7.407, 5.267, 12.898], [4.369, 8.494, 12.079], [1.904, 3.916, 12.722], [9.37, 8.611, 13.974], [3.98, 4.497, 8.099], [5.157, 0.792, 7.453], [1.984, 5.294, 9.602], [9.352, 0.896, 12.79], [3.874, 9.936, 11.48], [7.414, 4.981, 6.558], [7.887, 9.178, 10.393], [6.553, 8.221, 10.579], [7.547, 7.131, 19.679], [6.83, 7.59, 15.845], [7.277, 1.744, 19.655], [3.857, 3.756, 18.795], [0.225, 1.56, 15.143], [5.853, 0.537, 20.178], [7.075, 10.313, 16.493], [5.712, 1.833, 18.092], [3.412, 5.341, 16.192], [9.43, 2.971, 20.205], [2.314, 9.68, 23.885], [5.744, 7.846, 20.256], [2.312, 2.996, 22.36], [2.464, 4.164, 17.554], [5.812, 8.245, 22.365], [9.702, 9.458, 18.491], [4.062, 6.841, 21.879], [8.929, 0.569, 19.384], [9.314, 9.676, 23.89], [7.562, 9.363, 22.072], [2.312, 1.62, 23.832], [9.384, 8.188, 20.226], [5.874, 3.209, 20.335], [4.064, 0.33, 23.457], [5.154, 6.317, 16.895], [9.704, 3.402, 14.941], [2.313, 6.87, 23.835], [0.563, 9.363, 22.069], [0.566, 6.842, 21.878], [3.476, 0.16, 18.751], [0.562, 4.113, 22.067], [5.813, 2.996, 22.36], [7.564, 0.329, 23.458], [2.31, 4.428, 23.886], [7.561, 6.843, 21.879], [1.087, 5.116, 18.84], [4.061, 1.592, 21.876], [7.563, 5.58, 23.458], [0.565, 1.591, 21.874], [9.313, 2.996, 22.359], [9.108, 5.743, 19.461], [5.814, 4.424, 23.889], [5.288, 8.472, 17.566], [4.062, 5.58, 23.46], [7.564, 1.592, 21.875], [6.532, 2.6, 16.518], [0.564, 5.579, 23.457], [9.313, 6.866, 23.832], [0.488, 1.625, 19.805], [4.063, 4.114, 22.071], [2.217, 7.984, 20.149], [9.313, 8.246, 22.364], [2.645, 8.799, 17.101], [4.066, 9.366, 22.068], [9.313, 1.616, 23.828], [9.975, 4.695, 16.44], [2.314, 8.246, 22.362], [4.29, 1.727, 19.642], [0.564, 0.33, 23.456], [6.419, 5.934, 18.5], [3.687, 8.676, 18.851], [0.883, 10.473, 18.802], [5.812, 9.674, 23.894], [7.956, 3.068, 17.98], [9.314, 4.426, 23.887], [2.29, 2.383, 20.284], [9.613, 4.091, 18.44], [5.842, 4.428, 16.213], [0.532, 6.783, 19.741], [5.814, 1.614, 23.827], [7.564, 4.114, 22.07], [5.81, 6.865, 23.834], [4.506, 0.626, 12.428], [4.251, 4.028, 14.537], [0.181, 7.654, 18.027], [8.153, 2.245, 15.402], [4.764, 5.383, 20.037], [7.853, 8.408, 18.114], [6.847, 1.934, 12.547], [10.089, 7.24, 15.865], [8.722, 0.123, 14.94], [2.306, 7.418, 12.703], [5.963, 7.961, 13.63], [2.82, 2.675, 16.343], [0.643, 2.673, 18.063], [1.341, 0.916, 13.148], [2.794, 5.254, 12.857], [9.956, 9.62, 16.524], [0.53, 3.898, 13.542], [2.822, 2.723, 13.325], [3.827, 6.565, 18.41], [1.753, 0.743, 16.772]]}, "run_times": ["melt and quench of 2 cells with the learned potential PET-MAD, 64 runs (164 atoms): 1,841 to 7,386 s each on 4 vCPUs (AMD EPYC, Intel Xeon).", "r²SCAN relaxation in VASP, 128 runs (164 atoms): 1,684 to 7,032 s each on 16 vCPUs (AMD EPYC, Intel Xeon).", "HSE06 single point in VASP, 4 runs (164 atoms): 1,469 to 5,395 s each on 16 vCPUs (AMD EPYC, Intel Xeon)."]}